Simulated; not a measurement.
{"material": "amorphous Zn₆₆W₁₈Mg₉Ga₇ oxide", "nominal_atomic_percent": {"Ga": 2.92, "Mg": 3.76, "O": 58.25, "W": 7.52, "Zn": 27.56}, "how_its_cells_were_made": "The learned potential PET-MAD-S 1.6 cooled 6 melts of about 100 atoms (starting temperature 2200 to 2600 K) at 49 to 57 K/ps, with its pressure corrected to DFT's, to 45% of their starting temperature, and then to 300 K in a few ps. VASP, in r²SCAN+rVV10 without spin, then relaxed each glass's atoms and volume at 0 K. Springs kept the hot anions from pairing. So fast a quench leaves more disorder than a real glass has, and the composition may really crystallise or unmix.", "cell": "Number 2 of 6. One cell's values scatter about the glass's.", "atoms_in_the_cell": {"Ga": 4, "Mg": 4, "O": 59, "W": 7, "Zn": 28}, "structure": {"method": "A learned potential's quench, last relaxed in r²SCAN+rVV10 by our DFT code.", "cubic_cell_side_angstrom": 10.874, "positions_angstrom": {"Ga": [[4.01, 6.15, 9.74], [3.64, 1.66, 0.31], [0.15, 8.65, 2.85], [10.4, 8.29, 5.8]], "Mg": [[2.98, 8.76, 3.51], [10.71, 9.37, 8.35], [10.28, 0.51, 4.35], [7.55, 9.47, 5.97]], "O": [[6.16, 9.3, 1.51], [8.91, 2.01, 8.73], [1.56, 10.0, 2.57], [5.63, 2.44, 6.03], [0.97, 8.97, 10.05], [4.88, 4.77, 8.89], [9.04, 8.73, 6.94], [8.73, 4.65, 2.7], [0.07, 4.18, 8.96], [5.27, 5.45, 5.99], [5.58, 3.57, 3.34], [2.59, 5.65, 10.71], [10.35, 9.44, 4.36], [9.94, 1.97, 3.07], [3.98, 10.53, 3.95], [4.56, 3.56, 0.86], [3.55, 8.27, 1.11], [6.85, 6.65, 2.14], [7.72, 0.86, 0.24], [0.61, 4.36, 3.59], [0.43, 0.53, 8.01], [10.27, 7.39, 8.93], [10.74, 3.67, 0.88], [3.2, 3.25, 4.49], [10.32, 9.15, 1.19], [10.3, 6.5, 5.49], [8.58, 7.4, 0.12], [8.31, 5.13, 7.58], [10.68, 0.99, 0.01], [5.05, 0.9, 1.24], [7.99, 3.13, 5.42], [7.74, 5.71, 4.84], [4.78, 7.62, 3.37], [4.95, 1.93, 9.55], [3.6, 7.65, 8.69], [3.28, 8.22, 5.43], [5.81, 8.71, 6.39], [3.29, 5.27, 2.64], [9.12, 9.99, 9.43], [0.99, 8.92, 6.82], [2.7, 3.24, 7.11], [9.74, 7.14, 2.88], [7.67, 8.35, 4.22], [1.55, 7.39, 3.14], [7.6, 4.32, 10.35], [9.0, 0.77, 5.86], [5.34, 6.65, 0.14], [2.82, 2.16, 2.15], [6.76, 0.34, 7.09], [0.28, 6.43, 0.64], [3.58, 0.31, 6.94], [2.39, 2.74, 10.16], [5.11, 9.85, 9.47], [2.64, 0.16, 10.55], [10.71, 3.43, 6.17], [6.82, 0.52, 4.24], [1.24, 1.01, 4.97], [6.81, 7.02, 8.68], [2.0, 5.79, 6.29]], "W": [[8.1, 6.82, 3.46], [9.12, 0.77, 10.04], [10.31, 7.76, 10.74], [3.97, 3.63, 2.59], [5.24, 7.79, 1.64], [10.18, 3.66, 2.54], [7.22, 1.49, 5.7]], "Zn": [[10.15, 1.86, 7.12], [9.27, 4.79, 5.93], [3.66, 3.23, 8.75], [6.4, 4.24, 4.92], [3.74, 1.97, 5.94], [7.21, 6.18, 10.47], [9.06, 4.15, 9.14], [5.1, 0.51, 8.24], [5.56, 8.39, 8.31], [1.08, 6.12, 4.54], [1.29, 2.98, 4.99], [5.0, 7.24, 5.35], [2.43, 7.58, 7.04], [1.21, 4.34, 10.47], [2.39, 0.69, 3.37], [3.11, 9.19, 9.97], [8.61, 7.08, 7.9], [1.09, 10.34, 0.7], [6.0, 3.39, 10.32], [4.35, 9.85, 5.75], [1.39, 1.31, 9.42], [1.66, 10.78, 6.56], [6.35, 5.36, 7.69], [6.04, 10.72, 0.01], [2.17, 6.52, 1.48], [5.46, 0.23, 2.9], [1.01, 4.52, 7.39], [3.55, 4.66, 6.01]]}}, "density": {"method": "The volume that VASP's r²SCAN+rVV10 gave after the learned potential's quench.", "known_error": "It was 4% from the measured density (root mean square) in 45 oxide glasses and dense films.", "g_per_cm3": 5.73}, "thermal_conductivity": {"method": "Calculated by the harmonic theory of Allen and Feldman, in r²SCAN+rVV10 without spin, by our plane-wave PAW DFT code. That relaxed the cell's atoms again at its volume, to 0.003 eV/Å, and found its force constants by perturbation theory, at 500 eV and Γ. They were interpolated to 4×4×4 wavevectors, with the long-ranged forces of the Born charges. A mode's diffusivity sums its couplings to the others by the heat flux, and we gave that sum's delta function a Gaussian's standard deviation of 0.98 meV, which is four spacings of the lower half of the modes. The modes have Bose–Einstein statistics, and the structure is frozen at every temperature. Anharmonicity, the long free paths of sound waves, any electrons' heat and a film's interfaces are left out.", "known_error": "It usually reads low, and it failed its check on films. For about 55 bulk oxide glasses at room temperature, it gave a median 0.8 of the measured value, and 0.65 to 1.1 for eight in ten. About a quarter of those were measured as diffusivities, which we multiplied by our own heat capacities. For 19 oxide and nitride films the median was 0.8 too, but that range was 0.5 to 1.6, and it predicted the changes between one laboratory's films no better than assuming none. In–Zn and In–Ga–Zn oxides read 0.45 to 0.75, and no oxide of Hf or Zr could be checked. Other temperatures are nearly unchecked, and the cold values can be much lower still, as Si₃N₄'s was at 100 K.", "at_300_k_w_per_m_k": 0.672, "along_x_y_and_z_at_300_k_w_per_m_k": [0.707, 0.663, 0.645], "by_temperature_w_per_m_k": {"100 K": 0.406, "150 K": 0.517, "200 K": 0.589, "250 K": 0.638, "300 K": 0.672, "400 K": 0.714, "500 K": 0.737, "600 K": 0.751}}, "dielectric_response": {"method": "Perturbation theory in r²SCAN+rVV10 by our DFT code, on a shifted 2×2×2 mesh, with the ions' part from the harmonic modes at Γ. One soft mode can dominate that part in a cell.", "known_error": "These weren't themselves checked against measurements. In 356 oxide cells both constants were a median 2% above those of a method in VASP, whose static constant erred by about 25% against measured oxides. That one was 1.6 to 1.8 times too high for five of nine films with much La or Zr, and only 0.4 to 0.6 of the four highest measured constants, those of Nb₂O₅, SrTa₂O₆, LaLuO₃ and a bismuth borate.", "electronic_dielectric_constant": 3.83, "static_dielectric_constant": 11.8, "mean_born_charges_e": {"Ga": 2.98, "Mg": 2.14, "O": -1.95, "W": 4.89, "Zn": 2.15}}, "run_times": ["r²SCAN+rVV10 relaxation, perturbation theory with a field and Allen–Feldman sums in our DFT code (102 atoms): 548 s on 16 vCPUs (AMD EPYC)."]}